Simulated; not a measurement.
{"formula": "Y2Au2In", "space_group": "P4/mbm", "property": "surface energy and work function", "of": {"face": "(1 1 0)", "terminations": ["Y, with 2 In at 0.90 Å beneath it as cut", "Au, with Y2Au2 at 1.44 Å beneath it as cut"]}, "method": {"name": "r²SCAN on a slab", "program": "dft", "known_error": "In our r²SCAN tests, work functions were 0.2 eV too low on average and up to 0.7 (37 faces of 16 crystals), and five elements' mean surface energies within 21% of measurement; compounds' are untested."}, "notes": ["The surface stress is rough: in our test on one face of a metal, it went from 0.8 to 1.9 N/m with the mesh and the thickness.", "The cut breaks 14.4 Y–Au (2.93 to 3.03 Å), 9.6 Au–In (3.11 Å) and 9.6 Y–In (3.48 Å) bonds per nm², for the two new faces together.", "The slab's two sides differ, so its energy and stress are their means, and any pair of numbers is in the order of the terminations.", "The slab is bare and stoichiometric. A learned potential (PET-OMat) chose its cut and starting positions, from which r²SCAN relaxed it, with its middle held. A reconstruction may have been missed, and no other thickness was tried.", "The values leave out spin–orbit coupling."], "values": {"mean_surface_energy_J_per_m2": 1.27, "work_function_eV": [3.54, 4.36], "mean_tensile_surface_stress_averaged_over_directions_N_per_m": 1.4, "outer_atoms_move_out_from_slab_middle_A": [{"Y": -0.21}, {"Au": -0.06}]}, "structure": {"cell": {"a": 7.92, "c": 3.731}, "sites": [["Y", "4g", 0.1696, 0.6696, 0], ["Au", "4h", 0.3717, 0.8717, 0.5], ["In", "2b", 0, 0, 0.5]], "relaxed_in": "r²SCAN", "starting_structure": "a calculated one from the Materials Project", "slab": {"atoms": 30, "thickness_A": 16.8, "surface_cell": {"a": 3.73, "b": 11.2, "gamma": 90.0}}}, "ground_state": {"method": "r²SCAN", "program": "dft", "energy_above_hull_meV_per_atom": 0, "magnetic_order": "none"}, "notes_on_the_results": {"notes": ["Another cut of this face gives 1.27 J/m², as the mean of its two sides.", "Another cut of this face gives 1.23 J/m²."]}, "run_times": {"this_property": ["The learned potential PET-OMat, first guess at the structure, which DFT may not use (10 atoms): 6 s on 4 vCPUs (Intel Xeon).", "The learned potential PET-OMat, screening and relaxations of candidate slabs, 3 runs (at most 112 atoms): from 31 s (1 face) to 2.8 min (10 faces) on 16 vCPUs (Intel Xeon), summing to 4.4 min.", "r²SCAN relaxation in a fixed cell, 6 runs (cell with vacuum): from 56 s to 2.2 min (both of those: 30 atoms, 40 k-points, 5 steps) on 16 vCPUs (AMD EPYC), summing to 7.6 min.", "r²SCAN single point, 10 runs: from 19 s (10 atoms, 840 k-points) to 65 s (40 atoms, 60 k-points, cell with vacuum) on 16 vCPUs (AMD EPYC), summing to 7.2 min.", "Together these used 5.1 vCPU-hours.", "These runs were for 6 cuts of its faces together."]}}